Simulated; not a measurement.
{"formula": "Ca2Au8Sn", "space_group": "C2/m", "property": "optical response and colour of a metal", "method": {"name": "r²SCAN", "program": "dft", "known_error": "In our tests on 21 metals, its reflectance near 633 nm missed the measured one by 4 percentage points in the median, but by 19 to 28 in copper, TiN and AuAl₂, and in an earlier test by 38 in VN."}, "notes": ["The spectrum is that of independent particles, without local fields or spin–orbit coupling. The free electrons' damping isn't calculated, but taken as 0.1 eV. The transitions between bands are smeared by 0.1 eV, and their lifetimes, which would smooth peaks and dips, are left out.", "A reflectance is a flat surface's at normal incidence, and the colour is that of its mirror reflection in daylight. They and ε are means over polarisations. The film is free-standing and has that mean ε, and the sunlight is AM1.5G. The sphere is far smaller than the wavelength, and a value for a range is a mean over photon energy.", "r²SCAN puts the filled d bands of Au too high, so any transitions from them begin too low, in a true metal by some tenths of an eV.", "The lowest plasmon is taken as the first energy at which ε₁ rises through zero with an ε₂ under 2, or under 5 if that zero is sharp. The strongest peak of energy loss can lie far higher. Over 8 eV ε₁ often grazes zero, so the plasmon can be many eV wide, and another zero could have counted. Its energy hasn't been tested against measurement."], "values": {"unscreened_plasma_energy_of_free_electrons_eV": 5.5, "least_unscreened_plasma_energy_over_polarisations_eV": 4.36, "polarisation_of_plasmon_and_onset": "in the direction in which the crystal conducts best", "lowest_plasmon_eV": 9.44, "interband_onset_eV": null, "reflectance_percent": {"450 nm": 61, "550 nm": 69, "633 nm": 70, "650 nm": 71}, "permittivity_at_633_nm": {"ε1": -14, "ε2": 16}, "interband_ε2": {"0.5 eV": 87, "0.75 eV": 42, "1 eV": 28, "1.25 eV": 28, "1.5 eV": 27, "2 eV": 15, "3 eV": 7.5, "5 eV": 5.3}, "plasmonic_quality_−ε1/ε2_at_633_nm": 0.83, "colour_CIELAB": {"L*": 86, "a*": -1, "b*": 6, "C*": 6}, "sunlight_absorbed_by_an_opaque_piece_percent": 30, "daylight_through_a_10_nm_film_percent": 28, "width_of_hyperbolic_range_eV": 0.0, "absorption_of_a_small_sphere_in_water_um2_per_um3": {"400 to 700 nm": 21, "700 to 1350 nm": 4.0}, "mean_interband_ε2_from_800_to_2500_nm": 37}, "structure": {"cell": {"a": 16.097, "b": 5.723, "c": 5.003, "beta": 101.48}, "sites": [["Ca", "4i", 0.3825, 0, 0.4205], ["Au", "4g", 0, 0.2598, 0], ["Au", "4i", 0.18, 0, 0.6144], ["Au", "8j", 0.1764, 0.2462, 0.1191], ["Sn", "2c", 0, 0, 0.5]], "relaxed_in": "r²SCAN", "starting_structure": "a calculated one from the Alexandria database"}, "ground_state": {"method": "r²SCAN", "program": "dft", "energy_above_hull_meV_per_atom": 45, "magnetic_order": "none"}, "notes_on_the_results": {"notes": ["The free electrons' plasma energy is 5.50 eV (6.3 at 32° from c, 5.6 at 21° from a and 4.4 along b). The plasmon is given for light polarised in the direction in which the crystal conducts best. With the transitions between bands, the lowest plasmon lies at 9.44 eV, where that polarisation's ε₁ rises through zero and ε₂, with the free electrons' part, is 1.9.", "For light polarised in the direction in which the crystal conducts best, the ε₂ of the transitions between bands is already over 1 at 0.3 eV, the lowest energy that is looked at, so no onset is given. A clear window, in which it stays under 1 just above the plasmon, is looked for only where the plasmon lies under 5 eV.", "At 633 nm, by axis, ε is −23 + 12i along a, −10 + 15i perpendicular to the ab plane and −8.2 + 21i along b. Depending on the polarisation, the reflectance runs from 63 to 83%, a contrast of 20 points.", "The absorption of a small sphere of it in water has no strong, clear peak between 0.5 and 5 eV, but rises to 82 μm² per μm³ by 5 eV. The sphere's plasmon needs ε₁ near −3.5 and a small ε₂.", "From 1.06 eV to 1.44 eV, ε₁ is negative for one polarisation and positive for another. But to count as hyperbolic it has to be larger in size than ε₂ in both, and no such range is 0.05 eV wide. Within that stretch it comes nearest at 1.20 eV, where ε is −41 + 31i at 36° from a and 6.1 + 32i along b."]}, "run_times": {"this_property": ["r²SCAN single point with independent-particle optics (11 atoms, 280 k-points, 140-point k-mesh for the optics, 170 bands, k·p interpolation between the k-points): 69 s on 16 vCPUs (Intel Xeon)."]}}